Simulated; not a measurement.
{"series": "Core levels after adsorption of GaMe3 on hydroxylated Al₂O₃", "what_changes": "its form and face", "about": "These values are gathered from the members' own records, and the series may have further members that aren't given here. A pair of members is compared in the methods that have both. The methods disagree on it if two put it in opposite orders, each by more than any stated margin, and it's otherwise too close to tell if one is within that margin. Signs are counted likewise. A percentage is null where the mean size is within the margin. Agreement between methods doesn't show that they're right.", "quantities": [{"quantity": "Ga 2p3/2 binding energy from the clean face's vacuum level, in eV", "methods_and_checks": ["Plane-wave PAW DFT in VASP 6.6.1, as the difference of total energies with and without a core hole, corrected on a surface for the hole's periodic images. Each functional takes the same structure, which r²SCAN+rVV10 in our DFT code relaxed, mostly from a learned potential's proposal. Each element's binding energies are tied to one measured line, so the functionals' agreement on their size shows little, and it's their changes between members that test them. The runs have a frozen core, and on our test molecules r²SCAN's 2p shifts of Al, Si, P and S were on average 6 to 7% larger than all-electron PySCF's, by up to 0.6 eV, and some metals' were off by as large a share or more. A small shift whose initial- and final-state parts nearly cancel can be off by a larger one. A member with unlike atoms of an element gives the sort that its note names. Unless the quantity names an element, that atom can be of another element from one member to the next, as the one that binds comes first. Outside metals each face has its own zero, its vacuum level, so a change of binding energy between faces includes that of their potentials, and spectra wouldn't show it as it stands. Members can differ in their site and coverage, and their own records have the known errors."], "members": [{"member": "hydroxylated α-Al₂O₃(0001), with 15.3 bridging OH per nm²", "note": "2p3/2 of Ga in GaMe3, bonded to 3 C, and to O of the surface; its sort is unchecked against measurements", "r²SCAN": 1120.93, "HSE06": 1120.93, "PBEsol": 1120.82}, {"member": "amorphous Al₂O₃ with 7.2 OH per nm²", "note": "2p3/2 of Ga in GaMe3, bonded to 3 C, and to O of the surface; its sort is unchecked against measurements", "r²SCAN": 1120.95, "HSE06": 1120.95, "PBEsol": 1120.83}], "agreement": {"margin": 0.1, "all methods": {"on_each_member's_sign": {"agree": 2, "disagree": 0}, "on_each_pair's_order": {"agree": 0, "disagree": 0, "too_close_to_tell": 1}}, "HSE06 against r²SCAN": {"on_each_member's_sign": {"agree": 2, "disagree": 0}, "on_each_pair's_order": {"agree": 0, "disagree": 0, "too_close_to_tell": 1}, "mean_difference": 0.0, "mean_absolute_difference_as_percent_of_the_mean_size": 0.0, "mean_absolute_difference_in_changes_between_members_as_percent_of_their_mean_size": null}, "PBEsol against r²SCAN": {"on_each_member's_sign": {"agree": 2, "disagree": 0}, "on_each_pair's_order": {"agree": 0, "disagree": 0, "too_close_to_tell": 1}, "mean_difference": -0.115, "mean_absolute_difference_as_percent_of_the_mean_size": 0.0, "mean_absolute_difference_in_changes_between_members_as_percent_of_their_mean_size": null}}}, {"quantity": "shift from free GaMe3's Ga bonded to 3 C, in eV", "methods_and_checks": ["Plane-wave PAW DFT in VASP 6.6.1, as the difference of total energies with and without a core hole, corrected on a surface for the hole's periodic images. Each functional takes the same structure, which r²SCAN+rVV10 in our DFT code relaxed, mostly from a learned potential's proposal. Each element's binding energies are tied to one measured line, so the functionals' agreement on their size shows little, and it's their changes between members that test them. The runs have a frozen core, and on our test molecules r²SCAN's 2p shifts of Al, Si, P and S were on average 6 to 7% larger than all-electron PySCF's, by up to 0.6 eV, and some metals' were off by as large a share or more. A small shift whose initial- and final-state parts nearly cancel can be off by a larger one. A member with unlike atoms of an element gives the sort that its note names. Unless the quantity names an element, that atom can be of another element from one member to the next, as the one that binds comes first. Outside metals each face has its own zero, its vacuum level, so a change of binding energy between faces includes that of their potentials, and spectra wouldn't show it as it stands. Members can differ in their site and coverage, and their own records have the known errors."], "members": [{"member": "hydroxylated α-Al₂O₃(0001), with 15.3 bridging OH per nm²", "note": "2p3/2 of Ga in GaMe3, bonded to 3 C, and to O of the surface; counted from free GaMe3's Ga bonded to 3 C; its sort is unchecked against measurements", "r²SCAN": -2.22, "HSE06": -2.23, "PBEsol": -2.25}, {"member": "amorphous Al₂O₃ with 7.2 OH per nm²", "note": "2p3/2 of Ga in GaMe3, bonded to 3 C, and to O of the surface; counted from free GaMe3's Ga bonded to 3 C; its sort is unchecked against measurements", "r²SCAN": -2.2, "HSE06": -2.21, "PBEsol": -2.25}], "agreement": {"margin": 0.1, "all methods": {"on_each_member's_sign": {"agree": 2, "disagree": 0}, "on_each_pair's_order": {"agree": 0, "disagree": 0, "too_close_to_tell": 1}}, "HSE06 against r²SCAN": {"on_each_member's_sign": {"agree": 2, "disagree": 0}, "on_each_pair's_order": {"agree": 0, "disagree": 0, "too_close_to_tell": 1}, "mean_difference": -0.01, "mean_absolute_difference_as_percent_of_the_mean_size": 0.5, "mean_absolute_difference_in_changes_between_members_as_percent_of_their_mean_size": null}, "PBEsol against r²SCAN": {"on_each_member's_sign": {"agree": 2, "disagree": 0}, "on_each_pair's_order": {"agree": 0, "disagree": 0, "too_close_to_tell": 1}, "mean_difference": -0.04, "mean_absolute_difference_as_percent_of_the_mean_size": 1.8, "mean_absolute_difference_in_changes_between_members_as_percent_of_their_mean_size": null}}}, {"quantity": "C 1s binding energy from the clean face's vacuum level, in eV", "methods_and_checks": ["Plane-wave PAW DFT in VASP 6.6.1, as the difference of total energies with and without a core hole, corrected on a surface for the hole's periodic images. Each functional takes the same structure, which r²SCAN+rVV10 in our DFT code relaxed, mostly from a learned potential's proposal. Each element's binding energies are tied to one measured line, so the functionals' agreement on their size shows little, and it's their changes between members that test them. The runs have a frozen core, and on our test molecules r²SCAN's 2p shifts of Al, Si, P and S were on average 6 to 7% larger than all-electron PySCF's, by up to 0.6 eV, and some metals' were off by as large a share or more. A small shift whose initial- and final-state parts nearly cancel can be off by a larger one. A member with unlike atoms of an element gives the sort that its note names. Unless the quantity names an element, that atom can be of another element from one member to the next, as the one that binds comes first. Outside metals each face has its own zero, its vacuum level, so a change of binding energy between faces includes that of their potentials, and spectra wouldn't show it as it stands. Members can differ in their site and coverage, and their own records have the known errors."], "members": [{"member": "hydroxylated α-Al₂O₃(0001), with 15.3 bridging OH per nm²", "note": "1s of C in GaMe3, bonded to 3 H and Ga; its sort is unchecked against measurements", "r²SCAN": 288.0, "HSE06": 288.0, "PBEsol": 288.09}, {"member": "amorphous Al₂O₃ with 7.2 OH per nm²", "note": "1s of C in GaMe3, bonded to 3 H and Ga; its sort is unchecked against measurements", "r²SCAN": 288.17, "HSE06": 288.18, "PBEsol": 288.23}], "agreement": {"margin": 0.1, "all methods": {"on_each_member's_sign": {"agree": 2, "disagree": 0}, "on_each_pair's_order": {"agree": 1, "disagree": 0}}, "HSE06 against r²SCAN": {"on_each_member's_sign": {"agree": 2, "disagree": 0}, "on_each_pair's_order": {"agree": 1, "disagree": 0}, "mean_difference": 0.005, "mean_absolute_difference_as_percent_of_the_mean_size": 0.0, "mean_absolute_difference_in_changes_between_members_as_percent_of_their_mean_size": 5.9}, "PBEsol against r²SCAN": {"on_each_member's_sign": {"agree": 2, "disagree": 0}, "on_each_pair's_order": {"agree": 1, "disagree": 0}, "mean_difference": 0.075, "mean_absolute_difference_as_percent_of_the_mean_size": 0.0, "mean_absolute_difference_in_changes_between_members_as_percent_of_their_mean_size": 17.6}}}, {"quantity": "shift from free GaMe3's C bonded to 3 H and Ga, in eV", "methods_and_checks": ["Plane-wave PAW DFT in VASP 6.6.1, as the difference of total energies with and without a core hole, corrected on a surface for the hole's periodic images. Each functional takes the same structure, which r²SCAN+rVV10 in our DFT code relaxed, mostly from a learned potential's proposal. Each element's binding energies are tied to one measured line, so the functionals' agreement on their size shows little, and it's their changes between members that test them. The runs have a frozen core, and on our test molecules r²SCAN's 2p shifts of Al, Si, P and S were on average 6 to 7% larger than all-electron PySCF's, by up to 0.6 eV, and some metals' were off by as large a share or more. A small shift whose initial- and final-state parts nearly cancel can be off by a larger one. A member with unlike atoms of an element gives the sort that its note names. Unless the quantity names an element, that atom can be of another element from one member to the next, as the one that binds comes first. Outside metals each face has its own zero, its vacuum level, so a change of binding energy between faces includes that of their potentials, and spectra wouldn't show it as it stands. Members can differ in their site and coverage, and their own records have the known errors."], "members": [{"member": "hydroxylated α-Al₂O₃(0001), with 15.3 bridging OH per nm²", "note": "1s of C in GaMe3, bonded to 3 H and Ga; counted from free GaMe3's C bonded to 3 H and Ga; its sort is unchecked against measurements", "r²SCAN": -1.57, "HSE06": -1.59, "PBEsol": -1.58}, {"member": "amorphous Al₂O₃ with 7.2 OH per nm²", "note": "1s of C in GaMe3, bonded to 3 H and Ga; counted from free GaMe3's C bonded to 3 H and Ga; its sort is unchecked against measurements", "r²SCAN": -1.4, "HSE06": -1.41, "PBEsol": -1.44}], "agreement": {"margin": 0.1, "all methods": {"on_each_member's_sign": {"agree": 2, "disagree": 0}, "on_each_pair's_order": {"agree": 1, "disagree": 0}}, "HSE06 against r²SCAN": {"on_each_member's_sign": {"agree": 2, "disagree": 0}, "on_each_pair's_order": {"agree": 1, "disagree": 0}, "mean_difference": -0.015, "mean_absolute_difference_as_percent_of_the_mean_size": 1.0, "mean_absolute_difference_in_changes_between_members_as_percent_of_their_mean_size": 5.9}, "PBEsol against r²SCAN": {"on_each_member's_sign": {"agree": 2, "disagree": 0}, "on_each_pair's_order": {"agree": 1, "disagree": 0}, "mean_difference": -0.025, "mean_absolute_difference_as_percent_of_the_mean_size": 1.7, "mean_absolute_difference_in_changes_between_members_as_percent_of_their_mean_size": 17.6}}}, {"quantity": "shift from the substrate's own line, of a surface atom that the species has changed, in eV", "methods_and_checks": ["Plane-wave PAW DFT in VASP 6.6.1, as the difference of total energies with and without a core hole, corrected on a surface for the hole's periodic images. Each functional takes the same structure, which r²SCAN+rVV10 in our DFT code relaxed, mostly from a learned potential's proposal. Each element's binding energies are tied to one measured line, so the functionals' agreement on their size shows little, and it's their changes between members that test them. The runs have a frozen core, and on our test molecules r²SCAN's 2p shifts of Al, Si, P and S were on average 6 to 7% larger than all-electron PySCF's, by up to 0.6 eV, and some metals' were off by as large a share or more. A small shift whose initial- and final-state parts nearly cancel can be off by a larger one. A member with unlike atoms of an element gives the sort that its note names. Unless the quantity names an element, that atom can be of another element from one member to the next, as the one that binds comes first. Outside metals each face has its own zero, its vacuum level, so a change of binding energy between faces includes that of their potentials, and spectra wouldn't show it as it stands. Members can differ in their site and coverage, and their own records have the known errors."], "members": [{"member": "hydroxylated α-Al₂O₃(0001), with 15.3 bridging OH per nm²", "note": "1s of surface O bonded to H and 2 Al, and to Ga of the species; its sort is unchecked against measurements", "r²SCAN": 1.8, "HSE06": 1.82, "PBEsol": 1.68}, {"member": "amorphous Al₂O₃ with 7.2 OH per nm²", "note": "1s of surface O bonded to H and Al, and to Ga of the species; its sort is unchecked against measurements", "r²SCAN": 1.01, "HSE06": 1.0, "PBEsol": 0.95}], "agreement": {"margin": 0.1, "all methods": {"on_each_member's_sign": {"agree": 2, "disagree": 0}, "on_each_pair's_order": {"agree": 1, "disagree": 0}}, "HSE06 against r²SCAN": {"on_each_member's_sign": {"agree": 2, "disagree": 0}, "on_each_pair's_order": {"agree": 1, "disagree": 0}, "mean_difference": 0.005, "mean_absolute_difference_as_percent_of_the_mean_size": 1.1, "mean_absolute_difference_in_changes_between_members_as_percent_of_their_mean_size": 3.8}, "PBEsol against r²SCAN": {"on_each_member's_sign": {"agree": 2, "disagree": 0}, "on_each_pair's_order": {"agree": 1, "disagree": 0}, "mean_difference": -0.09, "mean_absolute_difference_as_percent_of_the_mean_size": 6.4, "mean_absolute_difference_in_changes_between_members_as_percent_of_their_mean_size": 7.6}}}]}